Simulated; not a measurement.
{"material": "amorphous Si₀.₈Al₀.₂O₁.₃₈N₀.₃₅ on 4H-SiC", "family": "amorphous insulators on GaN and silicon carbide", "design": {"channel": "4H-SiC", "host": "Si", "guest": "Al", "share": 0.2, "nitrogen": 0.2}, "what": "one periodic stack of amorphous Si₀.₈Al₀.₂O₁.₃₈N₀.₃₅ and 4H-SiC(0001), with two interfaces", "formula": "Al8C120H24N16O64Si152", "method": "Quenched from the melt with the learned potential PET-MAD, and partly relaxed in r²SCAN with the channel's inner planes held. The barriers use this stack's line-up, HSE06 edges for the channel, and dielectric-dependent PBE0 edges for the vibrating glass. The channel is two mirrored halves, whose backs are capped with hydrogen and face each other across a gap.", "check_against_measurements": {"summary": "Barriers for holes were compared with 18 photoemission values from three groups, mostly of simple oxides on GaN. A change of insulator within one group's values was 0.63 eV off, against 1.03 eV for predicting no change, but among the metal oxides alone it was hardly better than predicting no change. Barriers for electrons failed the same check (1.6 eV off, no better than no change), and oxynitrides, the interface's own dipole and the other properties are unchecked.", "properties": {"barrier for holes": {"bar": "missed, with an error in a change of 0.63 eV, where 0.5 was allowed and predicting no change gives 1.03", "least_change_taken_as_resolved": "0.65 eV"}}, "failed": {"barrier for electrons": "an error in a change of 1.63 eV, against a bar of 0.50 and 1.60 for predicting no change"}}, "known_limit": "Against 12 measured cases on GaN and SiC, ten of this method's conduction edges were within about 0.8 eV, as often high as low. MgO's was about 3 eV too low, and that of an oxide of Al and Ti 1.5 eV too high. So a change in the barrier for electrons between insulators was no better than predicting none.", "caveats": ["By our own rule, a cell is partly crystallised if its cations' strongest Bragg peak is over half a perfect crystal's. Glassy ones have 0.15 to 0.4 of it, and some lie between.", "The hybrid's gaps of these glasses can miss those of real films by about 2 eV either way. Silica's is 9.9 eV against a measured 8.9 (Afanas'ev and Stesmans, 2000), and MgO's barriers on GaN are 2.3 eV for holes and 0.1 for electrons, against a measured 1.2 and 2.8 (Supardan and colleagues, 2019)."], "against_photoemission": "This very pair wasn't compared. In the check's SiO₂ on 4H-SiC, the insulator's conduction edge over the channel's valence edge is 0.13 eV above one group's measured value, and the barrier for holes is 0.88 eV above one group's measured value. Nitrogen moves the valence edge, and this design may miss by another amount.", "quench_ps": 13.8, "partly_crystallised": false, "strongest_bragg_peak_of_the_cations": 0.31, "barriers_ev": {"electrons": 1.957, "holes": 2.387}, "r2scan_gap_at_one_k_point_ev": 1.89, "largest_force_left_ev_angstrom": 0.072, "structure_from_learned_potential": {"lattice_angstrom": [[9.228, 5.328, 0.0], [-9.228, 5.328, 0.0], [0.0, 0.0, 44.991]], "sites_fractional": [["Si", 0.0062, 0.5096, 0.6103], ["Si", 0.1653, 0.8351, 0.6077], ["Si", 0.0024, 0.0031, 0.6085], ["Si", 0.1746, 0.341, 0.6107], ["Si", 0.3335, 0.6736, 0.6108], ["Si", 0.3338, 0.1634, 0.6144], ["Si", 0.4995, 0.5015, 0.6069], ["Si", 0.6667, 0.8324, 0.6078], ["Si", 0.5103, 0.9982, 0.6095], ["Si", 0.6694, 0.3335, 0.6086], ["Si", 0.8319, 0.6682, 0.6085], ["Si", 0.8426, 0.1771, 0.6098], ["C", 0.1683, 0.6709, 0.5942], ["C", 0.3397, 0.0028, 0.5973], ["C", 0.1722, 0.1707, 0.5968], ["C", 0.335, 0.5055, 0.5953], ["C", 0.5019, 0.8325, 0.5944], ["C", 0.498, 0.3301, 0.597], ["C", 0.6677, 0.6675, 0.5933], ["C", 0.8349, 0.0043, 0.5964], ["C", 0.6718, 0.1685, 0.5952], ["C", 0.8356, 0.5022, 0.5958], ["C", 0.9984, 0.8353, 0.5942], ["C", 0.0074, 0.3414, 0.5961], ["Si", 0.167, 0.6671, 0.553], ["Si", 0.3349, 0.0012, 0.5541], ["Si", 0.1686, 0.1678, 0.554], ["Si", 0.333, 0.5012, 0.5534], ["Si", 0.4996, 0.8326, 0.553], ["Si", 0.4983, 0.3313, 0.5538], ["Si", 0.6668, 0.6669, 0.5523], ["Si", 0.8335, 0.001, 0.5535], ["Si", 0.6676, 0.1667, 0.5532], ["Si", 0.8341, 0.5006, 0.5534], ["Si", 0.9993, 0.8333, 0.5527], ["Si", 0.0017, 0.3352, 0.5537], ["C", 0.1667, 0.5, 0.5393], ["C", 0.3333, 0.8333, 0.5393], ["C", 0.1667, 1.0, 0.5393], ["C", 0.3333, 0.3333, 0.5393], ["C", 0.5, 0.6667, 0.5393], ["C", 0.5, 0.1667, 0.5393], ["C", 0.6667, 0.5, 0.5393], ["C", 0.8333, 0.8333, 0.5393], ["C", 0.6667, 1.0, 0.5393], ["C", 0.8333, 0.3333, 0.5393], ["C", 0.0, 0.6667, 0.5393], ["C", 0.0, 0.1667, 0.5393], ["Si", 0.1667, 0.5, 0.4972], ["Si", 0.3333, 0.8333, 0.4972], ["Si", 0.1667, 1.0, 0.4972], ["Si", 0.3333, 0.3333, 0.4972], ["Si", 0.5, 0.6667, 0.4972], ["Si", 0.5, 0.1667, 0.4972], ["Si", 0.6667, 0.5, 0.4972], ["Si", 0.8333, 0.8333, 0.4972], ["Si", 0.6667, 1.0, 0.4972], ["Si", 0.8333, 0.3333, 0.4972], ["Si", 0.0, 0.6667, 0.4972], ["Si", 0.0, 0.1667, 0.4972], ["C", 0.1667, 0.6667, 0.4832], ["C", 0.3333, 0.0, 0.4832], ["C", 0.1667, 0.1667, 0.4832], ["C", 0.3333, 0.5, 0.4832], ["C", 0.5, 0.8333, 0.4832], ["C", 0.5, 0.3333, 0.4832], ["C", 0.6667, 0.6667, 0.4832], ["C", 0.8333, 0.0, 0.4832], ["C", 0.6667, 0.1667, 0.4832], ["C", 0.8333, 0.5, 0.4832], ["C", 0.0, 0.8333, 0.4832], ["C", 0.0, 0.3333, 0.4832], ["Si", 0.1667, 0.6667, 0.4412], ["Si", 0.3333, 0.0, 0.4412], ["Si", 0.1667, 0.1667, 0.4412], ["Si", 0.3333, 0.5, 0.4412], ["Si", 0.5, 0.8333, 0.4412], ["Si", 0.5, 0.3333, 0.4412], ["Si", 0.6667, 0.6667, 0.4412], ["Si", 0.8333, 0.0, 0.4412], ["Si", 0.6667, 0.1667, 0.4412], ["Si", 0.8333, 0.5, 0.4412], ["Si", 0.0, 0.8333, 0.4412], ["Si", 0.0, 0.3333, 0.4412], ["C", 1.0, 0.5, 0.4273], ["C", 0.1667, 0.8333, 0.4273], ["C", 0.0, 0.0, 0.4273], ["C", 0.1667, 0.3333, 0.4273], ["C", 0.3333, 0.6667, 0.4273], ["C", 0.3333, 0.1667, 0.4273], ["C", 0.5, 0.5, 0.4273], ["C", 0.6667, 0.8333, 0.4273], ["C", 0.5, 1.0, 0.4273], ["C", 0.6667, 0.3333, 0.4273], ["C", 0.8333, 0.6667, 0.4273], ["C", 0.8333, 0.1667, 0.4273], ["Si", 1.0, 0.5, 0.3852], ["Si", 0.1667, 0.8333, 0.3852], ["Si", 0.0, 0.0, 0.3852], ["Si", 0.1667, 0.3333, 0.3852], ["Si", 0.3333, 0.6667, 0.3852], ["Si", 0.3333, 0.1667, 0.3852], ["Si", 0.5, 0.5, 0.3852], ["Si", 0.6667, 0.8333, 0.3852], ["Si", 0.5, 1.0, 0.3852], ["Si", 0.6667, 0.3333, 0.3852], ["Si", 0.8333, 0.6667, 0.3852], ["Si", 0.8333, 0.1667, 0.3852], ["C", 0.1667, 0.6667, 0.3712], ["C", 0.3333, 0.0, 0.3712], ["C", 0.1667, 0.1667, 0.3712], ["C", 0.3333, 0.5, 0.3712], ["C", 0.5, 0.8333, 0.3712], ["C", 0.5, 0.3333, 0.3712], ["C", 0.6667, 0.6667, 0.3712], ["C", 0.8333, 0.0, 0.3712], ["C", 0.6667, 0.1667, 0.3712], ["C", 0.8333, 0.5, 0.3712], ["C", 0.0, 0.8333, 0.3712], ["C", 0.0, 0.3333, 0.3712], ["H", 0.1667, 0.6667, 0.3474], ["H", 0.3333, 0.0, 0.3474], ["H", 0.1667, 0.1667, 0.3474], ["H", 0.3333, 0.5, 0.3474], ["H", 0.5, 0.8333, 0.3474], ["H", 0.5, 0.3333, 0.3474], ["H", 0.6667, 0.6667, 0.3474], ["H", 0.8333, 0.0, 0.3474], ["H", 0.6667, 0.1667, 0.3474], ["H", 0.8333, 0.5, 0.3474], ["H", 0.0, 0.8333, 0.3474], ["H", 0.0, 0.3333, 0.3474], ["Si", 0.9996, 0.5018, 0.0013], ["Si", 0.1622, 0.8322, 0.9979], ["Si", 0.9964, 0.0039, 0.0001], ["Si", 0.1646, 0.335, 0.0012], ["Si", 0.3305, 0.6651, 0.0003], ["Si", 0.3284, 0.1621, 0.9979], ["Si", 0.5022, 0.5021, 0.0004], ["Si", 0.6706, 0.8387, 1.0], ["Si", 0.499, 0.0014, 0.0009], ["Si", 0.6655, 0.3287, 0.001], ["Si", 0.8294, 0.6654, 0.0002], ["Si", 0.8304, 0.1664, 0.0016], ["C", 0.1661, 0.6694, 0.0145], ["C", 0.3291, 0.9972, 0.0131], ["C", 0.1656, 0.1673, 0.0133], ["C", 0.3349, 0.5004, 0.0142], ["C", 0.4996, 0.8328, 0.0127], ["C", 0.4974, 0.3313, 0.0125], ["C", 0.6673, 0.6695, 0.0138], ["C", 0.8327, 0.0019, 0.0155], ["C", 0.6648, 0.1655, 0.016], ["C", 0.831, 0.5006, 0.0137], ["C", 0.9963, 0.8335, 0.0125], ["C", 0.9975, 0.3342, 0.0147], ["Si", 0.167, 0.6678, 0.056], ["Si", 0.3321, 0.9991, 0.0555], ["Si", 0.1666, 0.1667, 0.0557], ["Si", 0.3337, 0.5, 0.0561], ["Si", 0.4999, 0.8333, 0.0556], ["Si", 0.4989, 0.3323, 0.0555], ["Si", 0.6673, 0.6675, 0.0562], ["Si", 0.8333, 0.0004, 0.0566], ["Si", 0.6664, 0.1664, 0.0569], ["Si", 0.8331, 0.5003, 0.0561], ["Si", 0.9993, 0.8332, 0.0556], ["Si", 0.9995, 0.3335, 0.0564], ["C", 0.1667, 0.5, 0.0698], ["C", 0.3333, 0.8333, 0.0698], ["C", 0.1667, 1.0, 0.0698], ["C", 0.3333, 0.3333, 0.0698], ["C", 0.5, 0.6667, 0.0698], ["C", 0.5, 0.1667, 0.0698], ["C", 0.6667, 0.5, 0.0698], ["C", 0.8333, 0.8333, 0.0698], ["C", 0.6667, 1.0, 0.0698], ["C", 0.8333, 0.3333, 0.0698], ["C", 0.0, 0.6667, 0.0698], ["C", 0.0, 0.1667, 0.0698], ["Si", 0.1667, 0.5, 0.1119], ["Si", 0.3333, 0.8333, 0.1119], ["Si", 0.1667, 1.0, 0.1119], ["Si", 0.3333, 0.3333, 0.1119], ["Si", 0.5, 0.6667, 0.1119], ["Si", 0.5, 0.1667, 0.1119], ["Si", 0.6667, 0.5, 0.1119], ["Si", 0.8333, 0.8333, 0.1119], ["Si", 0.6667, 1.0, 0.1119], ["Si", 0.8333, 0.3333, 0.1119], ["Si", 0.0, 0.6667, 0.1119], ["Si", 0.0, 0.1667, 0.1119], ["C", 0.1667, 0.6667, 0.1259], ["C", 0.3333, 0.0, 0.1259], ["C", 0.1667, 0.1667, 0.1259], ["C", 0.3333, 0.5, 0.1259], ["C", 0.5, 0.8333, 0.1259], ["C", 0.5, 0.3333, 0.1259], ["C", 0.6667, 0.6667, 0.1259], ["C", 0.8333, 0.0, 0.1259], ["C", 0.6667, 0.1667, 0.1259], ["C", 0.8333, 0.5, 0.1259], ["C", 0.0, 0.8333, 0.1259], ["C", 0.0, 0.3333, 0.1259], ["Si", 0.1667, 0.6667, 0.1679], ["Si", 0.3333, 0.0, 0.1679], ["Si", 0.1667, 0.1667, 0.1679], ["Si", 0.3333, 0.5, 0.1679], ["Si", 0.5, 0.8333, 0.1679], ["Si", 0.5, 0.3333, 0.1679], ["Si", 0.6667, 0.6667, 0.1679], ["Si", 0.8333, 0.0, 0.1679], ["Si", 0.6667, 0.1667, 0.1679], ["Si", 0.8333, 0.5, 0.1679], ["Si", 0.0, 0.8333, 0.1679], ["Si", 0.0, 0.3333, 0.1679], ["C", 1.0, 0.5, 0.1818], ["C", 0.1667, 0.8333, 0.1818], ["C", 0.0, 0.0, 0.1818], ["C", 0.1667, 0.3333, 0.1818], ["C", 0.3333, 0.6667, 0.1818], ["C", 0.3333, 0.1667, 0.1818], ["C", 0.5, 0.5, 0.1818], ["C", 0.6667, 0.8333, 0.1818], ["C", 0.5, 1.0, 0.1818], ["C", 0.6667, 0.3333, 0.1818], ["C", 0.8333, 0.6667, 0.1818], ["C", 0.8333, 0.1667, 0.1818], ["Si", 1.0, 0.5, 0.2239], ["Si", 0.1667, 0.8333, 0.2239], ["Si", 0.0, 0.0, 0.2239], ["Si", 0.1667, 0.3333, 0.2239], ["Si", 0.3333, 0.6667, 0.2239], ["Si", 0.3333, 0.1667, 0.2239], ["Si", 0.5, 0.5, 0.2239], ["Si", 0.6667, 0.8333, 0.2239], ["Si", 0.5, 1.0, 0.2239], ["Si", 0.6667, 0.3333, 0.2239], ["Si", 0.8333, 0.6667, 0.2239], ["Si", 0.8333, 0.1667, 0.2239], ["C", 0.1667, 0.6667, 0.2379], ["C", 0.3333, 0.0, 0.2379], ["C", 0.1667, 0.1667, 0.2379], ["C", 0.3333, 0.5, 0.2379], ["C", 0.5, 0.8333, 0.2379], ["C", 0.5, 0.3333, 0.2379], ["C", 0.6667, 0.6667, 0.2379], ["C", 0.8333, 0.0, 0.2379], ["C", 0.6667, 0.1667, 0.2379], ["C", 0.8333, 0.5, 0.2379], ["C", 0.0, 0.8333, 0.2379], ["C", 0.0, 0.3333, 0.2379], ["H", 0.1667, 0.6667, 0.2617], ["H", 0.3333, 0.0, 0.2617], ["H", 0.1667, 0.1667, 0.2617], ["H", 0.3333, 0.5, 0.2617], ["H", 0.5, 0.8333, 0.2617], ["H", 0.5, 0.3333, 0.2617], ["H", 0.6667, 0.6667, 0.2617], ["H", 0.8333, 0.0, 0.2617], ["H", 0.6667, 0.1667, 0.2617], ["H", 0.8333, 0.5, 0.2617], ["H", 0.0, 0.8333, 0.2617], ["H", 0.0, 0.3333, 0.2617], ["O", 0.5396, 0.0263, 0.864], ["Si", 0.214, 0.3783, 0.6828], ["Si", 0.0354, 0.4933, 0.7809], ["Si", 0.9387, 0.6472, 0.8788], ["Si", 0.1615, 0.693, 0.661], ["O", 0.5519, 0.9869, 0.6443], ["O", 0.1365, 0.2149, 0.8099], ["O", 0.9825, 0.6226, 0.9122], ["O", 0.3702, 0.0128, 0.9104], ["O", 0.8197, 0.1862, 0.8601], ["O", 0.1934, 0.356, 0.6467], ["Si", 0.2249, 0.3649, 0.7907], ["O", 0.6529, 0.1585, 0.9152], ["O", 0.6574, 0.75, 0.799], ["Si", 0.0601, 0.7215, 0.8226], ["Al", 0.2428, 0.9973, 0.9364], ["Si", 0.5939, 0.8085, 0.8245], ["O", 0.8285, 0.3404, 0.6911], ["O", 0.5991, 0.5121, 0.7449], ["Si", 0.6749, 0.1008, 0.8408], ["O", 0.6456, 0.1942, 0.8165], ["O", 0.6998, 0.8561, 0.9636], ["O", 0.8378, 0.6281, 0.7114], ["N", 0.3622, 0.361, 0.8962], ["N", 0.7735, 0.0606, 0.6932], ["Si", 0.7178, 0.9361, 0.721], ["O", 0.023, 0.54, 0.6465], ["O", 0.1571, 0.3555, 0.9655], ["O", 0.6107, 0.5355, 0.8647], ["O", 0.2383, 0.0812, 0.7673], ["N", 0.3166, 0.6932, 0.6476], ["Si", 0.2739, 0.6131, 0.8289], ["N", 0.8109, 0.8515, 0.7303], ["Si", 0.5192, 0.3985, 0.7714], ["N", 0.1047, 0.2498, 0.8751], ["N", 0.8668, 0.7602, 0.8844], ["O", 0.309, 0.6414, 0.9643], ["O", 0.9526, 0.0077, 0.853], ["O", 0.1001, 0.3835, 0.7749], ["O", 0.5275, 0.2524, 0.8777], ["Si", 0.657, 0.5828, 0.9394], ["O", 0.5318, 0.5239, 0.9643], ["Si", 0.1335, 0.9693, 0.6616], ["Al", 0.0432, 0.9134, 0.8713], ["Si", 0.5341, 0.3969, 0.8895], ["N", 0.5723, 0.3688, 0.694], ["O", 0.8302, 0.4991, 0.8617], ["N", 0.8091, 0.1461, 0.9632], ["O", 0.9781, 0.0151, 0.9639], ["Si", 0.8906, 0.2328, 0.6814], ["O", 0.6894, 0.9671, 0.7547], ["O", 0.672, 0.3233, 0.6443], ["Si", 0.1624, 0.4991, 0.9506], ["Si", 0.0901, 0.933, 0.7762], ["O", 0.5676, 0.1274, 0.6886], ["O", 0.3076, 0.4927, 0.8142], ["O", 0.527, 0.2339, 0.7638], ["Si", 0.3867, 0.2299, 0.6883], ["O", 0.5165, 0.0231, 0.9648], ["O", 0.0488, 0.3044, 0.695], ["O", 0.048, 0.8267, 0.7453], ["O", 0.2696, 0.5819, 0.8636], ["Si", 0.0025, 0.6572, 0.9466], ["Si", 0.1013, 0.1554, 0.8423], ["Al", 0.1845, 0.7626, 0.7349], ["Si", 0.6827, 0.3095, 0.791], ["O", 0.9546, 0.9497, 0.7844], ["N", 0.1439, 0.8306, 0.6454], ["O", 0.2761, 0.2826, 0.6971], ["O", 0.6608, 0.8075, 0.6444], ["O", 0.6293, 0.6823, 0.9155], ["N", 0.2084, 0.7275, 0.6971], ["O", 0.6318, 0.7825, 0.8591], ["Si", 0.5159, 0.1052, 0.8922], ["O", 0.3543, 0.3635, 0.7722], ["O", 0.3427, 0.9169, 0.7502], ["O", 0.5375, 0.8548, 0.7], ["O", 0.357, 0.117, 0.7151], ["O", 0.6747, 0.3084, 0.9651], ["O", 0.8915, 0.6605, 0.8134], ["Si", 0.226, 0.1932, 0.8888], ["O", 0.1454, 0.8664, 0.8019], ["O", 0.3209, 0.5312, 0.6972], ["N", 0.015, 0.5177, 0.9631], ["N", 0.3108, 0.1319, 0.6547], ["Al", 0.7757, 0.8756, 0.7717], ["N", 0.6218, 0.4236, 0.8019], ["Si", 0.9304, 0.8052, 0.7177], ["O", 0.016, 0.0013, 0.6446], ["Al", 0.2385, 0.4443, 0.8869], ["O", 0.687, 0.9822, 0.821], ["O", 0.8236, 0.6451, 0.9598], ["O", 0.5111, 0.5162, 0.6432], ["Al", 0.9041, 0.1147, 0.8804], ["O", 0.4244, 0.7631, 0.8221], ["Si", 0.6693, 0.2975, 0.6794], ["Si", 0.6639, 0.1619, 0.9506], ["O", 0.1407, 0.0386, 0.9075], ["O", 0.0858, 0.6045, 0.7545], ["O", 0.8656, 0.2041, 0.6457], ["Si", 0.3679, 0.0774, 0.7487], ["O", 0.6423, 0.4529, 0.9185], ["N", 0.1146, 0.5947, 0.8138], ["O", 0.6263, 0.6461, 0.6914], ["O", 0.3121, 0.1402, 0.9623], ["Al", 0.7391, 0.5353, 0.8324], ["Si", 0.6585, 0.5361, 0.7109], ["Si", 0.6528, 0.6591, 0.6561], ["O", 0.0514, 0.9109, 0.6935], ["Al", 0.3637, 0.7021, 0.6877], ["O", 0.8014, 0.6631, 0.645], ["Si", 0.6036, 0.0037, 0.6783], ["Si", 0.8341, 0.0091, 0.9487], ["N", 0.0888, 0.7733, 0.8592], ["Si", 0.6922, 0.7064, 0.8811], ["O", 0.8448, 0.0208, 0.9133], ["O", 0.1642, 0.4834, 0.9164], ["O", 0.8525, 0.3864, 0.782], ["O", 0.2178, 0.1074, 0.8559], ["N", 0.1356, 0.8231, 0.9589]]}, "structure_after_r2scan": {"lattice_angstrom": [[9.228, 5.328, 0.0], [-9.228, 5.328, 0.0], [0.0, 0.0, 44.991]], "sites_fractional": [["Si", 0.0048, 0.5068, 0.6098], ["Si", 0.1644, 0.8328, 0.6075], ["Si", 0.0015, 0.001, 0.6083], ["Si", 0.1734, 0.3382, 0.6104], ["Si", 0.3323, 0.6713, 0.6104], ["Si", 0.3325, 0.1613, 0.614], ["Si", 0.499, 0.4998, 0.6068], ["Si", 0.6658, 0.8307, 0.6077], ["Si", 0.5092, 0.9965, 0.6092], ["Si", 0.6682, 0.3316, 0.6086], ["Si", 0.8311, 0.6664, 0.6082], ["Si", 0.8411, 0.1747, 0.6096], ["C", 0.1672, 0.6688, 0.594], ["C", 0.3388, 0.0008, 0.5972], ["C", 0.1707, 0.1687, 0.5965], ["C", 0.3342, 0.5033, 0.5952], ["C", 0.5011, 0.8309, 0.5943], ["C", 0.4978, 0.3291, 0.5968], ["C", 0.667, 0.6661, 0.5931], ["C", 0.8342, 0.0025, 0.5964], ["C", 0.6708, 0.1671, 0.5951], ["C", 0.8344, 0.5003, 0.5958], ["C", 0.9977, 0.8335, 0.594], ["C", 0.0065, 0.3391, 0.596], ["Si", 0.1668, 0.6667, 0.5529], ["Si", 0.3349, 0.0008, 0.5541], ["Si", 0.1684, 0.1675, 0.554], ["Si", 0.3329, 0.5009, 0.5534], ["Si", 0.4995, 0.8322, 0.5529], ["Si", 0.4982, 0.3311, 0.5538], ["Si", 0.6667, 0.6667, 0.5523], ["Si", 0.8333, 0.0006, 0.5535], ["Si", 0.6675, 0.1664, 0.5533], ["Si", 0.8339, 0.5002, 0.5534], ["Si", 0.999, 0.8328, 0.5527], ["Si", 0.0016, 0.3348, 0.5537], ["C", 0.1667, 0.5, 0.5393], ["C", 0.3333, 0.8333, 0.5393], ["C", 0.1667, 1.0, 0.5393], ["C", 0.3333, 0.3333, 0.5393], ["C", 0.5, 0.6667, 0.5393], ["C", 0.5, 0.1667, 0.5393], ["C", 0.6667, 0.5, 0.5393], ["C", 0.8333, 0.8333, 0.5393], ["C", 0.6667, 1.0, 0.5393], ["C", 0.8333, 0.3333, 0.5393], ["C", 0.0, 0.6667, 0.5393], ["C", 0.0, 0.1667, 0.5393], ["Si", 0.1667, 0.5, 0.4972], ["Si", 0.3333, 0.8333, 0.4972], ["Si", 0.1667, 1.0, 0.4972], ["Si", 0.3333, 0.3333, 0.4972], ["Si", 0.5, 0.6667, 0.4972], ["Si", 0.5, 0.1667, 0.4972], ["Si", 0.6667, 0.5, 0.4972], ["Si", 0.8333, 0.8333, 0.4972], ["Si", 0.6667, 1.0, 0.4972], ["Si", 0.8333, 0.3333, 0.4972], ["Si", 0.0, 0.6667, 0.4972], ["Si", 0.0, 0.1667, 0.4972], ["C", 0.1667, 0.6667, 0.4832], ["C", 0.3333, 0.0, 0.4832], ["C", 0.1667, 0.1667, 0.4832], ["C", 0.3333, 0.5, 0.4832], ["C", 0.5, 0.8333, 0.4832], ["C", 0.5, 0.3333, 0.4832], ["C", 0.6667, 0.6667, 0.4832], ["C", 0.8333, 0.0, 0.4832], ["C", 0.6667, 0.1667, 0.4832], ["C", 0.8333, 0.5, 0.4832], ["C", 0.0, 0.8333, 0.4832], ["C", 0.0, 0.3333, 0.4832], ["Si", 0.1667, 0.6667, 0.4412], ["Si", 0.3333, 0.0, 0.4412], ["Si", 0.1667, 0.1667, 0.4412], ["Si", 0.3333, 0.5, 0.4412], ["Si", 0.5, 0.8333, 0.4412], ["Si", 0.5, 0.3333, 0.4412], ["Si", 0.6667, 0.6667, 0.4412], ["Si", 0.8333, 0.0, 0.4412], ["Si", 0.6667, 0.1667, 0.4412], ["Si", 0.8333, 0.5, 0.4412], ["Si", 0.0, 0.8333, 0.4412], ["Si", 0.0, 0.3333, 0.4412], ["C", 1.0, 0.5, 0.4273], ["C", 0.1667, 0.8333, 0.4273], ["C", 0.0, 0.0, 0.4273], ["C", 0.1667, 0.3333, 0.4273], ["C", 0.3333, 0.6667, 0.4273], ["C", 0.3333, 0.1667, 0.4273], ["C", 0.5, 0.5, 0.4273], ["C", 0.6667, 0.8333, 0.4273], ["C", 0.5, 1.0, 0.4273], ["C", 0.6667, 0.3333, 0.4273], ["C", 0.8333, 0.6667, 0.4273], ["C", 0.8333, 0.1667, 0.4273], ["Si", 1.0, 0.5, 0.3852], ["Si", 0.1667, 0.8333, 0.3852], ["Si", 0.0, 0.0, 0.3852], ["Si", 0.1667, 0.3333, 0.3852], ["Si", 0.3333, 0.6667, 0.3852], ["Si", 0.3333, 0.1667, 0.3852], ["Si", 0.5, 0.5, 0.3852], ["Si", 0.6667, 0.8333, 0.3852], ["Si", 0.5, 1.0, 0.3852], ["Si", 0.6667, 0.3333, 0.3852], ["Si", 0.8333, 0.6667, 0.3852], ["Si", 0.8333, 0.1667, 0.3852], ["C", 0.1667, 0.6667, 0.3712], ["C", 0.3333, 0.0, 0.3712], ["C", 0.1667, 0.1667, 0.3712], ["C", 0.3333, 0.5, 0.3712], ["C", 0.5, 0.8333, 0.3712], ["C", 0.5, 0.3333, 0.3712], ["C", 0.6667, 0.6667, 0.3712], ["C", 0.8333, 0.0, 0.3712], ["C", 0.6667, 0.1667, 0.3712], ["C", 0.8333, 0.5, 0.3712], ["C", 0.0, 0.8333, 0.3712], ["C", 0.0, 0.3333, 0.3712], ["H", 0.1667, 0.6667, 0.3474], ["H", 0.3333, 0.0, 0.3474], ["H", 0.1667, 0.1667, 0.3474], ["H", 0.3333, 0.5, 0.3474], ["H", 0.5, 0.8333, 0.3474], ["H", 0.5, 0.3333, 0.3474], ["H", 0.6667, 0.6667, 0.3474], ["H", 0.8333, 0.0, 0.3474], ["H", 0.6667, 0.1667, 0.3474], ["H", 0.8333, 0.5, 0.3474], ["H", 0.0, 0.8333, 0.3474], ["H", 0.0, 0.3333, 0.3474], ["Si", 0.9991, 0.4995, 0.001], ["Si", 0.1612, 0.83, 0.9977], ["Si", 0.9956, 0.0021, 0.9999], ["Si", 0.164, 0.333, 0.0011], ["Si", 0.3295, 0.6628, 1.0], ["Si", 0.3273, 0.16, 0.9977], ["Si", 0.501, 0.4998, 0.0002], ["Si", 0.6693, 0.836, 0.9997], ["Si", 0.498, 0.9994, 0.0006], ["Si", 0.6646, 0.3267, 0.0007], ["Si", 0.8282, 0.6632, 0.0], ["Si", 0.8295, 0.164, 0.0012], ["C", 0.1655, 0.6676, 0.0143], ["C", 0.3286, 0.9955, 0.013], ["C", 0.165, 0.1657, 0.0132], ["C", 0.3344, 0.4987, 0.0141], ["C", 0.4986, 0.8309, 0.0124], ["C", 0.4968, 0.3295, 0.0123], ["C", 0.6662, 0.6673, 0.0136], ["C", 0.8318, 0.9997, 0.0154], ["C", 0.6641, 0.1638, 0.0158], ["C", 0.8302, 0.4986, 0.0134], ["C", 0.9956, 0.8321, 0.0124], ["C", 0.9966, 0.332, 0.0146], ["Si", 0.1669, 0.6676, 0.0559], ["Si", 0.332, 0.9986, 0.0553], ["Si", 0.1665, 0.1665, 0.0556], ["Si", 0.3337, 0.4997, 0.056], ["Si", 0.4997, 0.8328, 0.0555], ["Si", 0.4987, 0.3318, 0.0553], ["Si", 0.6672, 0.6672, 0.056], ["Si", 0.8331, 0.0001, 0.0565], ["Si", 0.6663, 0.1661, 0.0567], ["Si", 0.8329, 0.4999, 0.056], ["Si", 0.999, 0.8329, 0.0554], ["Si", 0.9991, 0.3329, 0.0563], ["C", 0.1667, 0.5, 0.0698], ["C", 0.3333, 0.8333, 0.0698], ["C", 0.1667, 1.0, 0.0698], ["C", 0.3333, 0.3333, 0.0698], ["C", 0.5, 0.6667, 0.0698], ["C", 0.5, 0.1667, 0.0698], ["C", 0.6667, 0.5, 0.0698], ["C", 0.8333, 0.8333, 0.0698], ["C", 0.6667, 1.0, 0.0698], ["C", 0.8333, 0.3333, 0.0698], ["C", 0.0, 0.6667, 0.0698], ["C", 0.0, 0.1667, 0.0698], ["Si", 0.1667, 0.5, 0.1119], ["Si", 0.3333, 0.8333, 0.1119], ["Si", 0.1667, 1.0, 0.1119], ["Si", 0.3333, 0.3333, 0.1119], ["Si", 0.5, 0.6667, 0.1119], ["Si", 0.5, 0.1667, 0.1119], ["Si", 0.6667, 0.5, 0.1119], ["Si", 0.8333, 0.8333, 0.1119], ["Si", 0.6667, 1.0, 0.1119], ["Si", 0.8333, 0.3333, 0.1119], ["Si", 0.0, 0.6667, 0.1119], ["Si", 0.0, 0.1667, 0.1119], ["C", 0.1667, 0.6667, 0.1259], ["C", 0.3333, 0.0, 0.1259], ["C", 0.1667, 0.1667, 0.1259], ["C", 0.3333, 0.5, 0.1259], ["C", 0.5, 0.8333, 0.1259], ["C", 0.5, 0.3333, 0.1259], ["C", 0.6667, 0.6667, 0.1259], ["C", 0.8333, 0.0, 0.1259], ["C", 0.6667, 0.1667, 0.1259], ["C", 0.8333, 0.5, 0.1259], ["C", 0.0, 0.8333, 0.1259], ["C", 0.0, 0.3333, 0.1259], ["Si", 0.1667, 0.6667, 0.1679], ["Si", 0.3333, 0.0, 0.1679], ["Si", 0.1667, 0.1667, 0.1679], ["Si", 0.3333, 0.5, 0.1679], ["Si", 0.5, 0.8333, 0.1679], ["Si", 0.5, 0.3333, 0.1679], ["Si", 0.6667, 0.6667, 0.1679], ["Si", 0.8333, 0.0, 0.1679], ["Si", 0.6667, 0.1667, 0.1679], ["Si", 0.8333, 0.5, 0.1679], ["Si", 0.0, 0.8333, 0.1679], ["Si", 0.0, 0.3333, 0.1679], ["C", 1.0, 0.5, 0.1818], ["C", 0.1667, 0.8333, 0.1818], ["C", 0.0, 0.0, 0.1818], ["C", 0.1667, 0.3333, 0.1818], ["C", 0.3333, 0.6667, 0.1818], ["C", 0.3333, 0.1667, 0.1818], ["C", 0.5, 0.5, 0.1818], ["C", 0.6667, 0.8333, 0.1818], ["C", 0.5, 1.0, 0.1818], ["C", 0.6667, 0.3333, 0.1818], ["C", 0.8333, 0.6667, 0.1818], ["C", 0.8333, 0.1667, 0.1818], ["Si", 1.0, 0.5, 0.2239], ["Si", 0.1667, 0.8333, 0.2239], ["Si", 0.0, 0.0, 0.2239], ["Si", 0.1667, 0.3333, 0.2239], ["Si", 0.3333, 0.6667, 0.2239], ["Si", 0.3333, 0.1667, 0.2239], ["Si", 0.5, 0.5, 0.2239], ["Si", 0.6667, 0.8333, 0.2239], ["Si", 0.5, 1.0, 0.2239], ["Si", 0.6667, 0.3333, 0.2239], ["Si", 0.8333, 0.6667, 0.2239], ["Si", 0.8333, 0.1667, 0.2239], ["C", 0.1667, 0.6667, 0.2379], ["C", 0.3333, 0.0, 0.2379], ["C", 0.1667, 0.1667, 0.2379], ["C", 0.3333, 0.5, 0.2379], ["C", 0.5, 0.8333, 0.2379], ["C", 0.5, 0.3333, 0.2379], ["C", 0.6667, 0.6667, 0.2379], ["C", 0.8333, 0.0, 0.2379], ["C", 0.6667, 0.1667, 0.2379], ["C", 0.8333, 0.5, 0.2379], ["C", 0.0, 0.8333, 0.2379], ["C", 0.0, 0.3333, 0.2379], ["H", 0.1667, 0.6667, 0.2617], ["H", 0.3333, 0.0, 0.2617], ["H", 0.1667, 0.1667, 0.2617], ["H", 0.3333, 0.5, 0.2617], ["H", 0.5, 0.8333, 0.2617], ["H", 0.5, 0.3333, 0.2617], ["H", 0.6667, 0.6667, 0.2617], ["H", 0.8333, 0.0, 0.2617], ["H", 0.6667, 0.1667, 0.2617], ["H", 0.8333, 0.5, 0.2617], ["H", 0.0, 0.8333, 0.2617], ["H", 0.0, 0.3333, 0.2617], ["O", 0.5338, 0.0162, 0.8639], ["Si", 0.2116, 0.3718, 0.6825], ["Si", 0.0292, 0.4807, 0.7803], ["Si", 0.9349, 0.6375, 0.8783], ["Si", 0.1587, 0.6881, 0.6607], ["O", 0.5506, 0.9839, 0.6441], ["O", 0.1276, 0.2016, 0.8092], ["O", 0.98, 0.6189, 0.9121], ["O", 0.3661, 0.0086, 0.9101], ["O", 0.8142, 0.1745, 0.8593], ["O", 0.193, 0.3498, 0.6465], ["Si", 0.2185, 0.352, 0.7902], ["O", 0.6495, 0.1528, 0.915], ["O", 0.653, 0.74, 0.7979], ["Si", 0.0559, 0.7088, 0.8221], ["Al", 0.2391, 0.993, 0.9363], ["Si", 0.5881, 0.7962, 0.8235], ["O", 0.8242, 0.3348, 0.691], ["O", 0.5939, 0.5035, 0.7448], ["Si", 0.6681, 0.0888, 0.8404], ["O", 0.6403, 0.1831, 0.8161], ["O", 0.6987, 0.8519, 0.9633], ["O", 0.834, 0.6204, 0.7112], ["N", 0.357, 0.3505, 0.8954], ["N", 0.7709, 0.0554, 0.6929], ["Si", 0.7153, 0.9304, 0.7206], ["O", 0.021, 0.5357, 0.6461], ["O", 0.156, 0.3522, 0.9653], ["O", 0.6061, 0.5241, 0.8644], ["O", 0.2342, 0.0702, 0.7674], ["N", 0.314, 0.6901, 0.6473], ["Si", 0.2685, 0.5998, 0.8284], ["N", 0.8094, 0.8468, 0.7298], ["Si", 0.5154, 0.39, 0.7714], ["N", 0.1, 0.2405, 0.8743], ["N", 0.8615, 0.7493, 0.8827], ["O", 0.3077, 0.6377, 0.9639], ["O", 0.9465, 0.9972, 0.8524], ["O", 0.0958, 0.3724, 0.774], ["O", 0.5249, 0.2446, 0.8771], ["Si", 0.6537, 0.5761, 0.9391], ["O", 0.5292, 0.5191, 0.964], ["Si", 0.1313, 0.9644, 0.6615], ["Al", 0.0385, 0.9028, 0.8703], ["Si", 0.5294, 0.3876, 0.8894], ["N", 0.5674, 0.3623, 0.6938], ["O", 0.8266, 0.4878, 0.8618], ["N", 0.8068, 0.1419, 0.9627], ["O", 0.9772, 0.0132, 0.9636], ["Si", 0.8874, 0.2284, 0.6812], ["O", 0.6848, 0.9589, 0.7543], ["O", 0.6685, 0.319, 0.6443], ["Si", 0.1616, 0.4954, 0.9503], ["Si", 0.0854, 0.9213, 0.7759], ["O", 0.5639, 0.1214, 0.6884], ["O", 0.3001, 0.4769, 0.8142], ["O", 0.5248, 0.2243, 0.7633], ["Si", 0.382, 0.2228, 0.6882], ["O", 0.5147, 0.0205, 0.9645], ["O", 0.0464, 0.3015, 0.6944], ["O", 0.044, 0.817, 0.7449], ["O", 0.2673, 0.5724, 0.8631], ["Si", 0.0019, 0.6532, 0.9464], ["Si", 0.0946, 0.1447, 0.8418], ["Al", 0.1797, 0.752, 0.7347], ["Si", 0.6763, 0.2973, 0.7904], ["O", 0.9503, 0.9386, 0.7843], ["N", 0.1419, 0.8265, 0.6453], ["O", 0.2694, 0.2731, 0.6974], ["O", 0.6591, 0.8043, 0.6443], ["O", 0.6263, 0.6741, 0.9149], ["N", 0.2047, 0.7188, 0.6968], ["O", 0.6248, 0.7695, 0.8582], ["Si", 0.5123, 0.0979, 0.892], ["O", 0.3493, 0.352, 0.7718], ["O", 0.3388, 0.907, 0.7496], ["O", 0.5353, 0.8489, 0.6993], ["O", 0.3527, 0.1094, 0.7151], ["O", 0.6743, 0.3055, 0.9647], ["O", 0.8871, 0.6457, 0.813], ["Si", 0.2207, 0.183, 0.8882], ["O", 0.1402, 0.8526, 0.8011], ["O", 0.3218, 0.5253, 0.6962], ["N", 0.0145, 0.5142, 0.9627], ["N", 0.3083, 0.1274, 0.6546], ["Al", 0.7725, 0.8677, 0.771], ["N", 0.6175, 0.4122, 0.8016], ["Si", 0.9268, 0.798, 0.7174], ["O", 0.0151, 0.9969, 0.6444], ["Al", 0.2337, 0.4348, 0.8865], ["O", 0.679, 0.9701, 0.8205], ["O", 0.8204, 0.6401, 0.9594], ["O", 0.5112, 0.5146, 0.643], ["Al", 0.899, 0.1054, 0.88], ["O", 0.4183, 0.7486, 0.8206], ["Si", 0.6651, 0.2918, 0.6793], ["Si", 0.6623, 0.1582, 0.9503], ["O", 0.1355, 0.0296, 0.9071], ["O", 0.08, 0.5936, 0.7542], ["O", 0.8624, 0.2004, 0.6455], ["Si", 0.3632, 0.0671, 0.7485], ["O", 0.6368, 0.4448, 0.9184], ["N", 0.109, 0.5807, 0.8133], ["O", 0.6243, 0.6408, 0.6914], ["O", 0.3091, 0.1361, 0.9621], ["Al", 0.7351, 0.5226, 0.8324], ["Si", 0.6545, 0.5293, 0.7108], ["Si", 0.6523, 0.6566, 0.6562], ["O", 0.0481, 0.9035, 0.6933], ["Al", 0.3606, 0.6955, 0.6871], ["O", 0.8003, 0.6611, 0.6448], ["Si", 0.6011, 0.9986, 0.678], ["Si", 0.8321, 0.0049, 0.9485], ["N", 0.0841, 0.7625, 0.8585], ["Si", 0.6872, 0.6961, 0.8803], ["O", 0.8402, 0.012, 0.9131], ["O", 0.1626, 0.4772, 0.9161], ["O", 0.8459, 0.3729, 0.7808], ["O", 0.212, 0.0971, 0.8553], ["N", 0.1333, 0.8192, 0.9586]]}, "definitions": "The barrier for holes is the channel's valence edge less the insulator's, and that for electrons is the insulator's conduction edge less the channel's. By our own rule, the glass's valence edge passes over one filled level for every 20 anions, which in oxides usually puts it 0.2 to 0.7 eV under the highest, and with nitrogen can put it further. Its conduction edge passes over up to as many empty levels that are spread over fewer than ten atoms.", "run_times": ["r²SCAN and HSE06 on the channel's crystal (8 atoms): 8 s on 16 vCPUs (Intel Xeon).", "melt, quench and vibrations of the glass with PET-MAD, 6 runs (120 atoms): 2,501 to 3,074 s each on 4 vCPUs (AMD EPYC).", "r²SCAN relaxation of the glass in the DFT code, 6 runs (120 atoms): 108 to 483 s each on 16 vCPUs (AMD EPYC, Intel Xeon).", "levels of the glass in the DFT code, once with HSE06 and twice with dielectric-dependent PBE0, 6 runs (120 atoms): 172 to 740 s each on 16 vCPUs (AMD EPYC, Intel Xeon).", "melt and quench of the insulator on the channel with PET-MAD, 10 runs (288 atoms): 874 to 2,252 s each on 16 vCPUs (AMD EPYC, Intel Xeon).", "r²SCAN relaxation of the stack in the DFT code, 10 runs (384 atoms): 168 to 975 s each on 16 vCPUs (AMD EPYC, Intel Xeon)."]}